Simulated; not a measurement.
{"formula": "RuSeS", "space_group": "Pmn2_1", "property": "relaxed structure and formation energy", "method": {"name": "r²SCAN", "program": "dft", "known_error": "On compounds other than oxides and halides in our tests, it missed measured formation enthalpies by 0.06 eV per atom and volumes by 1.6% on average. Its competing phases and elements may have used any of our builds. Put on one zero, their energies agreed within 0.13 meV per atom in nine of ten, but about one magnetic run in fifty ended in another state."}, "notes": ["A learned potential took the relaxation's first steps, and DFT finished it. No distortion of lower symmetry was looked for, except any that an order of spins or orbitals brings, so the crystal may be unstable against one.", "The hull is built from a list of measured and predicted phases of these elements, in the same method. Most of those were relaxed by a learned potential and then loosely by DFT, which in a few left the potential's cell as it was.", "In our tests the cohesive energies of 22 transition metals missed by 0.4 eV per atom on average, and a compound carries its elements' errors in proportion.", "The formation energy is relative to hcp Ru, trigonal Se and orthorhombic S₈."], "values": {"formation_energy_eV_per_atom": -0.57, "energy_above_hull_meV_per_atom": 44, "cohesive_energy_eV_per_atom": 4.5, "band_gap_eV": 0.88, "gap_is_direct": false, "least_direct_gap_eV": 1.41, "density_g_per_cm3": 6.96, "volume_Å3_per_atom": 16.88, "magnetic_order": "none", "dimensions_of_bonding": 3, "is_polar": true, "nearest_neighbours_Å": {"Ru–S": 2.36, "Se–S": 2.4}, "neighbours": {"Ru": "3 S (1 at 2.36 and 2 at 2.39 Å) and 3 Se (1 at 2.44 and 2 at 2.45 Å) [RuS₃Se₃ octahedron, angles 81 to 100°]", "Se": "1 S at 2.40 Å and 3 Ru (1 at 2.44 and 2 at 2.45 Å)", "S": "3 Ru (1 at 2.36 and 2 at 2.39 Å) and 1 Se at 2.40 Å"}, "shortest_distances_of_other_pairs_Å": {"Ru–Ru": 3.67}, "lowest_mixture_of_other_formulas": [{"formula": "RuS2", "space_group": "Pa-3", "share_of_atoms": 0.5, "formation_energy_eV_per_atom": -0.703, "structure_is_from": "the Materials Project"}, {"formula": "RuSe2", "space_group": "Pa-3", "share_of_atoms": 0.5, "formation_energy_eV_per_atom": -0.524, "structure_is_from": "the Materials Project"}], "energy_above_that_mixture_meV_per_atom": 44}, "structure": {"cell": {"a": 3.67, "b": 4.741, "c": 5.819}, "sites": [["Ru", "2a", 0, 0.2365, 0], ["Se", "2a", 0, 0.4542, 0.3801], ["S", "2a", 0, 0.0464, 0.6253]], "relaxed_in": "r²SCAN", "before_relaxation": {"source": "a calculated one from the Alexandria database", "space_group": "Pmn2_1", "cell": {"a": 3.7, "b": 4.762, "c": 5.85}, "sites": [["Ru", "2a", 0, 0.2355, 0], ["Se", "2a", 0, 0.4563, 0.3797], ["S", "2a", 0, 0.0441, 0.6266]]}}, "notes_on_the_results": {"notes": ["Through its 3 S, Ru shares corners with 6 Ru (Ru–S–Ru 100 to 120°). That count leaves out Se.", "Another structure of this formula, one from the Materials Project in space group P2_13, lies 25 meV per atom below the crystal. That structure has a formation energy of −0.595 eV per atom and 16.3 Å³ per atom, and is listed with 12 atoms in its primitive cell. On its own mesh of k-points, that structure's gap is 0.6 eV in r²SCAN (a full calculation, which looks between those k-points, may find it up to 1 eV narrower, or closed).", "No moments survive from a start with parallel spins.", "The band gap is indirect, from a point near k = (0, 0.43, 0) to Γ. The least direct gap lies at a point near k = (0.15, 0.43, 0). Here k is in the reciprocal axes of the conventional cell.", "At its size, the gap in r²SCAN is typically 20 to 40% too narrow, by our tests, and can be under half the real one."]}, "run_times": {"relaxation_and_ground_state": ["The learned potential PET-MAD, first guess at the structure, which DFT may not use (6 atoms): 15 s on 4 vCPUs (AMD EPYC).", "r²SCAN single point, 3 runs (6 atoms): from 8 s (90 k-points, spin-polarised) to 13 s (400 k-points) on 4 vCPUs, summing to 34 s.", "r²SCAN relaxation (6 atoms, 180 k-points, 7 steps): 16 s on 4 vCPUs (Intel Xeon).", "r²SCAN single point with band energies, 2 runs (6 atoms, 224 k-points): 11 s (bands at 51 k-points) and 15 s (bands at 223 k-points) on 4 vCPUs (AMD EPYC).", "Together these used 6.1 vCPU-minutes."]}}